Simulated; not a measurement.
{"formula": "Y2ScCrS6", "space_group": "P2_1/c", "property": "Bader charges", "method": {"name": "r²SCAN, with Bader's analysis of the density", "program": "our DFT code", "known_error": "In our tests on over 100 crystals, our DFT code's and VASP's mean charges of an element differed by 0.01 e in the median, and by about 0.3 e at most, in perchlorates, where our DFT code's match a calculation with all the electrons."}, "notes": ["A Bader charge is not an oxidation state: in a salt it's usually smaller, and in an alloy it also counts how the atoms share the space.", "Our own script averages the atoms' charges, and gives any maximum of the density on a bond between two like atoms of a non-metal or metalloid to those atoms.", "The remaining notes are on the crystal's structure and ground state.", "r²SCAN can choose the wrong magnetic order, or give one to a crystal that really has none."], "caution": "The crystal's structure or ground state is in some doubt; see the notes after the results.", "values": {"mean_charges_e": {"Y": 2.05, "Sc": 1.86, "Cr": 1.44, "S": -1.23}, "mean_basin_volumes_Å3": {"Y": 14.4, "Sc": 9.8, "Cr": 9.6, "S": 25.5}}, "structure": {"cell": {"a": 6.299, "b": 6.89, "c": 11.112, "beta": 123.37}, "sites": [["Y", "4e", 0.2931, 0.1009, 0.7538], ["Sc", "2a", 0, 0, 0], ["Cr", "2d", 0.5, 0, 0.5], ["S", "4e", 0.1251, 0.0384, 0.2591], ["S", "4e", 0.2491, 0.6801, 0.0642], ["S", "4e", 0.3929, 0.1928, 0.0634]], "relaxed_in": "r²SCAN", "starting_structure": "a calculated one from the Alexandria database"}, "ground_state": {"method": "r²SCAN", "program": "our DFT code", "energy_above_hull_meV_per_atom": 18, "magnetic_order": "antiferromagnetic"}, "notes_on_the_results": {"notes": ["The remaining notes are on the crystal's structure and ground state.", "Without a U, the gap in r²SCAN of a compound with moments on an open d shell can be several times too narrow."]}, "run_times": {"this_property": ["Our DFT code, r²SCAN single point with Bader charges (40 atoms, 48 k-points, spin-polarised): 63 s on 16 vCPUs (AMD EPYC)."]}}